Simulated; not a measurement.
{"material": "MnZn₃ on Ge(001)", "family": "metallic compounds on silicon and germanium", "design": {"semiconductor": "Ge", "face": "(001)", "contact": "MnZn3"}, "method": "Our DFT code. The contact is strained by up to 7% to fit the semiconductor's face, in up to eight orientations. For each, the learned potential PET-MAD searches where the two crystals end and how their outer atoms lie. Cells are ranked by its interface energy plus its energy for straining 1 nm of the contact. The lowest four, of those within 0.4 J/m² of the lowest, are relaxed in r²SCAN with PAW at 480 eV. Each alternates semiconductor and contact, with no vacuum and two interfaces, which are searched separately. Unless the face is polar, its barrier is the mean of the two. The electrostatic potential in the semiconductor's middle places the bulk's HSE06 band edges against r²SCAN's Fermi level, and the result is the mean over the cells. A cell's k-mesh is shifted to leave out the zone's centre and its other high-symmetry points, so that r²SCAN's narrow gap holds the Fermi level back less. VASP supplied the edges' small steps from the k-mesh to the true extrema, and the valence edge's rise by spin–orbit coupling.", "check_against_measurements": {"summary": "This method failed its comparison with measurements on such contacts. Against published barriers of 12 compound contacts on Si and Ge, half of them sputtered nitrides and most with one reading, it was 0.30 eV off (root mean square). The difference between two contacts was 0.36 eV off, which is worse than the 0.26 eV of predicting none, and had the right sign in only 7 of 18 pairs that differ by 0.2 eV or more. Three of the nitrides, including the worst miss, had an amorphous layer at the interface, which the calculation lacks, but it fails without them too. SiGe and interface energies are unchecked. So these values are this method's, and aren't known to be a real contact's.", "properties": {}}, "known_limit": "In the comparison with measurements, six of the seven contacts on Ge whose electron barriers were calculated under 0.35 eV measure 0.49 to 0.60 eV. So a low calculated electron barrier on Ge, or a high one for holes, is probably not a real contact's.", "no_result": "2 of its 2 cells gave no result, as their electrons didn't reach self-consistency, their distances or energies were impossible, or their runs were lost.", "run_times": ["structure search with the learned potential PET-MAD, 7 runs (122 to 207 atoms): 517 to 1,520 s each on 16 vCPUs (AMD EPYC, Intel Xeon)."]}